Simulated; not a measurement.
{"formula": "RbMoO(PO4)Cl", "space_group": "P4/nmm", "property": "electric field gradients and quadrupole couplings", "method": {"name": "r²SCAN+U (U = 2.7 eV on Mo)", "program": "dft", "known_error": "In our tests on 74 crystals, none a known magnet or with a U, 83 quadrupole couplings lay typically 10% from the measured ones, but small ones can be far off, and in four salts with nearly degenerate d orbitals Fe's Mössbauer splittings were mostly 1.6 to 3 times too large."}, "notes": ["The gradients are for atoms at rest. Vzz is the tensor's principal value of largest size. A coupling is the size of eQVzz/h, for the isotope's tabulated quadrupole moment Q (Stone, IAEA, INDC(NDS)-0833, 2021). A site's number counts its element's sites in the structure's order.", "The gradients are those of the magnetic state, whose order, uneven filling of the orbitals or slight distortion can give a site a gradient or an asymmetry that the structure's symmetry forbids. Where it makes a site's atoms differ, the largest is given. An NQR line leaves out the hyperfine field of that order, which would split it.", "The remaining notes are on the crystal's structure and ground state.", "The gap in r²SCAN+U may be too narrow, but a U on Mo or W can also open a gap in a crystal that is really a metal.", "r²SCAN+U can choose the wrong magnetic order, or give one to a crystal that really has none.", "A U can give moments to a compound with one d electron that really has none, as it does the metal SrVO₃, and VO₂, whose ions really pair."], "caution": "The crystal's structure or ground state is in some doubt; see the notes after the results.", "values": {"sites": {"Rb": {"Vzz_1e21_V_per_m2": -0.4, "asymmetry": 0.0, "isotope": "87Rb", "quadrupole_coupling_size_MHz": 1.28, "highest_NQR_line_MHz": 0.641}, "Mo": {"Vzz_1e21_V_per_m2": 9.02, "asymmetry": 0.0, "isotope": "95Mo", "quadrupole_coupling_size_MHz": 4.8, "highest_NQR_line_MHz": 1.44}, "P": {"Vzz_1e21_V_per_m2": 1.05, "asymmetry": 0.01}, "O1": {"Vzz_1e21_V_per_m2": -5.05, "asymmetry": 0.0, "isotope": "17O", "quadrupole_coupling_size_MHz": 3.13, "highest_NQR_line_MHz": 0.938}, "O2": {"Vzz_1e21_V_per_m2": 10.2, "asymmetry": 0.36, "isotope": "17O", "quadrupole_coupling_size_MHz": 6.3, "highest_NQR_line_MHz": 1.84}, "Cl": {"Vzz_1e21_V_per_m2": 4.41, "asymmetry": 0.0, "Vzz_axis": "along c (towards a neighbouring Mo)", "isotope": "35Cl", "quadrupole_coupling_size_MHz": 8.72, "highest_NQR_line_MHz": 4.36}}}, "structure": {"origin_choice": 2, "cell": {"a": 6.486, "c": 7.547}, "sites": [["Rb", "2a", 0.75, 0.25, 0], ["Mo", "2c", 0.25, 0.25, 0.4121], ["P", "2b", 0.75, 0.25, 0.5], ["O", "2c", 0.25, 0.25, 0.6321], ["O", "8i", 0.25, 0.5618, 0.3764], ["Cl", "2c", 0.25, 0.25, 0.0649]], "relaxed_in": "r²SCAN+U (U = 2.7 eV on Mo)", "starting_structure": "a calculated one from the Materials Project"}, "ground_state": {"method": "r²SCAN+U", "program": "dft", "energy_above_hull_meV_per_atom": 0, "magnetic_order": "antiferromagnetic"}, "notes_on_the_results": {"notes": ["By Löwdin's projections, Cl's p orbital along the axis of Vzz holds 1.83 electrons, and the two across it 1.92 each on average. These counts move charge from anions to cations, so they compare only between sites with like neighbours, and to about 0.03 electron. In our tests an imbalance of under 0.2 electron followed the gradient poorly.", "The remaining notes are on the crystal's structure and ground state.", "The electrons with a U may settle in several states, and this is the lowest that a search found in this cell."]}, "run_times": {"this_property": ["r²SCAN+U single point with electric field gradients (36 atoms, 4×4×4 k-mesh, spin-polarised): 42 s on 16 vCPUs (AMD EPYC).", "r²SCAN+U single point (36 atoms, 4×4×4 k-mesh, spin-polarised): 54 s on 16 vCPUs (AMD EPYC).", "Together these used 26 vCPU-minutes."]}}